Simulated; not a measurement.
{"material": "amorphous BScO₃ on 4H-SiC", "family": "amorphous insulators on GaN and silicon carbide", "design": {"channel": "4H-SiC", "host": "Sc", "guest": "B", "share": 0.5, "nitrogen": 0}, "what": "one periodic stack of amorphous BScO₃ and 4H-SiC(0001), with two interfaces", "formula": "Sc22B22C120H24O78Si120", "method": "Quenched from the melt with the learned potential PET-MAD, and partly relaxed in r²SCAN with the channel's inner planes held. The barriers use this stack's line-up, HSE06 edges for the channel, and dielectric-dependent PBE0 edges for the vibrating glass. The channel is two mirrored halves, whose backs are capped with hydrogen and face each other across a gap.", "check_against_measurements": {"summary": "Barriers for holes were compared with 18 photoemission values from three groups, mostly of simple oxides on GaN. A change of insulator within one group's values was 0.63 eV off, against 1.03 eV for predicting no change, but among the metal oxides alone it was hardly better than predicting no change. Barriers for electrons failed the same check (1.6 eV off, no better than no change), and oxynitrides, the interface's own dipole and the other properties are unchecked.", "properties": {"barrier for holes": {"bar": "missed, with an error in a change of 0.63 eV, where 0.5 was allowed and predicting no change gives 1.03", "least_change_taken_as_resolved": "0.65 eV"}}, "failed": {"barrier for electrons": "an error in a change of 1.63 eV, against a bar of 0.50 and 1.60 for predicting no change"}}, "known_limit": "Against 12 measured cases on GaN and SiC, ten of this method's conduction edges were within about 0.8 eV, as often high as low. MgO's was about 3 eV too low, and that of an oxide of Al and Ti 1.5 eV too high. So a change in the barrier for electrons between insulators was no better than predicting none.", "caveats": ["By our own rule, a cell is partly crystallised if its cations' strongest Bragg peak is over half a perfect crystal's. Glassy ones have 0.15 to 0.4 of it, and some lie between.", "The hybrid's gaps of these glasses can miss those of real films by about 2 eV either way. Silica's is 9.9 eV against a measured 8.9 (Afanas'ev and Stesmans, 2000), and MgO's barriers on GaN are 2.3 eV for holes and 0.1 for electrons, against a measured 1.2 and 2.8 (Supardan and colleagues, 2019)."], "quench_ps": 13.8, "partly_crystallised": false, "strongest_bragg_peak_of_the_cations": 0.157, "barriers_ev": {"electrons": 1.002, "holes": 3.358}, "r2scan_gap_at_one_k_point_ev": 2.005, "largest_force_left_ev_angstrom": 0.114, "structure_from_learned_potential": {"lattice_angstrom": [[9.228, 5.328, 0.0], [-9.228, 5.328, 0.0], [0.0, 0.0, 46.862]], "sites_fractional": [["Si", 0.0009, 0.5002, 0.5835], ["Si", 0.1689, 0.835, 0.5845], ["Si", 0.9977, 0.9991, 0.5847], ["Si", 0.1685, 0.3366, 0.583], ["Si", 0.3354, 0.6692, 0.585], ["Si", 0.3356, 0.1676, 0.5846], ["Si", 0.4968, 0.4979, 0.5856], ["Si", 0.6649, 0.8408, 0.5864], ["Si", 0.5006, 0.0039, 0.5841], ["Si", 0.6651, 0.3377, 0.5856], ["Si", 0.8324, 0.6676, 0.5845], ["Si", 0.8376, 0.1714, 0.583], ["C", 0.1671, 0.6668, 0.5716], ["C", 0.334, 0.0011, 0.5707], ["C", 0.1662, 0.1673, 0.5722], ["C", 0.3338, 0.502, 0.5712], ["C", 0.4999, 0.8366, 0.5711], ["C", 0.5005, 0.3352, 0.5708], ["C", 0.6648, 0.6701, 0.5731], ["C", 0.8332, 0.0024, 0.5715], ["C", 0.6695, 0.1715, 0.5721], ["C", 0.8337, 0.5012, 0.5717], ["C", 0.0, 0.8344, 0.5713], ["C", 0.0019, 0.3353, 0.5695], ["Si", 0.1668, 0.6667, 0.5311], ["Si", 0.3334, 0.0, 0.5309], ["Si", 0.1666, 0.1666, 0.5313], ["Si", 0.3336, 0.5004, 0.531], ["Si", 0.5, 0.8337, 0.5312], ["Si", 0.5003, 0.3338, 0.5311], ["Si", 0.666, 0.6674, 0.5319], ["Si", 0.8329, 1.0, 0.531], ["Si", 0.667, 0.1676, 0.5312], ["Si", 0.8331, 0.5001, 0.5312], ["Si", 1.0, 0.8335, 0.5311], ["Si", 0.0003, 0.3336, 0.53], ["C", 0.1667, 0.5, 0.5177], ["C", 0.3333, 0.8333, 0.5177], ["C", 0.1667, 1.0, 0.5177], ["C", 0.3333, 0.3333, 0.5177], ["C", 0.5, 0.6667, 0.5177], ["C", 0.5, 0.1667, 0.5177], ["C", 0.6667, 0.5, 0.5177], ["C", 0.8333, 0.8333, 0.5177], ["C", 0.6667, 1.0, 0.5177], ["C", 0.8333, 0.3333, 0.5177], ["C", 0.0, 0.6667, 0.5177], ["C", 0.0, 0.1667, 0.5177], ["Si", 0.1667, 0.5, 0.4773], ["Si", 0.3333, 0.8333, 0.4773], ["Si", 0.1667, 1.0, 0.4773], ["Si", 0.3333, 0.3333, 0.4773], ["Si", 0.5, 0.6667, 0.4773], ["Si", 0.5, 0.1667, 0.4773], ["Si", 0.6667, 0.5, 0.4773], ["Si", 0.8333, 0.8333, 0.4773], ["Si", 0.6667, 1.0, 0.4773], ["Si", 0.8333, 0.3333, 0.4773], ["Si", 0.0, 0.6667, 0.4773], ["Si", 0.0, 0.1667, 0.4773], ["C", 0.1667, 0.6667, 0.4639], ["C", 0.3333, 0.0, 0.4639], ["C", 0.1667, 0.1667, 0.4639], ["C", 0.3333, 0.5, 0.4639], ["C", 0.5, 0.8333, 0.4639], ["C", 0.5, 0.3333, 0.4639], ["C", 0.6667, 0.6667, 0.4639], ["C", 0.8333, 0.0, 0.4639], ["C", 0.6667, 0.1667, 0.4639], ["C", 0.8333, 0.5, 0.4639], ["C", 0.0, 0.8333, 0.4639], ["C", 0.0, 0.3333, 0.4639], ["Si", 0.1667, 0.6667, 0.4236], ["Si", 0.3333, 0.0, 0.4236], ["Si", 0.1667, 0.1667, 0.4236], ["Si", 0.3333, 0.5, 0.4236], ["Si", 0.5, 0.8333, 0.4236], ["Si", 0.5, 0.3333, 0.4236], ["Si", 0.6667, 0.6667, 0.4236], ["Si", 0.8333, 0.0, 0.4236], ["Si", 0.6667, 0.1667, 0.4236], ["Si", 0.8333, 0.5, 0.4236], ["Si", 0.0, 0.8333, 0.4236], ["Si", 0.0, 0.3333, 0.4236], ["C", 1.0, 0.5, 0.4103], ["C", 0.1667, 0.8333, 0.4103], ["C", 0.0, 0.0, 0.4103], ["C", 0.1667, 0.3333, 0.4103], ["C", 0.3333, 0.6667, 0.4103], ["C", 0.3333, 0.1667, 0.4103], ["C", 0.5, 0.5, 0.4103], ["C", 0.6667, 0.8333, 0.4103], ["C", 0.5, 1.0, 0.4103], ["C", 0.6667, 0.3333, 0.4103], ["C", 0.8333, 0.6667, 0.4103], ["C", 0.8333, 0.1667, 0.4103], ["Si", 1.0, 0.5, 0.3699], ["Si", 0.1667, 0.8333, 0.3699], ["Si", 0.0, 0.0, 0.3699], ["Si", 0.1667, 0.3333, 0.3699], ["Si", 0.3333, 0.6667, 0.3699], ["Si", 0.3333, 0.1667, 0.3699], ["Si", 0.5, 0.5, 0.3699], ["Si", 0.6667, 0.8333, 0.3699], ["Si", 0.5, 1.0, 0.3699], ["Si", 0.6667, 0.3333, 0.3699], ["Si", 0.8333, 0.6667, 0.3699], ["Si", 0.8333, 0.1667, 0.3699], ["C", 0.1667, 0.6667, 0.3564], ["C", 0.3333, 0.0, 0.3564], ["C", 0.1667, 0.1667, 0.3564], ["C", 0.3333, 0.5, 0.3564], ["C", 0.5, 0.8333, 0.3564], ["C", 0.5, 0.3333, 0.3564], ["C", 0.6667, 0.6667, 0.3564], ["C", 0.8333, 0.0, 0.3564], ["C", 0.6667, 0.1667, 0.3564], ["C", 0.8333, 0.5, 0.3564], ["C", 0.0, 0.8333, 0.3564], ["C", 0.0, 0.3333, 0.3564], ["H", 0.1667, 0.6667, 0.3336], ["H", 0.3333, 0.0, 0.3336], ["H", 0.1667, 0.1667, 0.3336], ["H", 0.3333, 0.5, 0.3336], ["H", 0.5, 0.8333, 0.3336], ["H", 0.5, 0.3333, 0.3336], ["H", 0.6667, 0.6667, 0.3336], ["H", 0.8333, 0.0, 0.3336], ["H", 0.6667, 0.1667, 0.3336], ["H", 0.8333, 0.5, 0.3336], ["H", 0.0, 0.8333, 0.3336], ["H", 0.0, 0.3333, 0.3336], ["Si", 0.9999, 0.5051, 0.0007], ["Si", 0.1652, 0.8306, 0.9999], ["Si", 0.0025, 0.0034, 0.0001], ["Si", 0.1689, 0.3385, 0.0009], ["Si", 0.3305, 0.6634, 0.001], ["Si", 0.3338, 0.1688, 0.9987], ["Si", 0.5008, 0.4999, 0.001], ["Si", 0.6651, 0.8305, 0.9973], ["Si", 0.4999, 0.0033, 0.9977], ["Si", 0.6678, 0.3367, 0.0], ["Si", 0.8345, 0.6701, 0.0008], ["Si", 0.8286, 0.1671, 0.997], ["C", 0.167, 0.667, 0.0144], ["C", 0.3315, 0.9994, 0.012], ["C", 0.1679, 0.171, 0.0132], ["C", 0.3346, 0.5009, 0.0147], ["C", 0.4994, 0.8336, 0.0113], ["C", 0.5006, 0.3335, 0.0136], ["C", 0.6668, 0.6683, 0.0135], ["C", 0.8307, 0.0004, 0.0117], ["C", 0.6657, 0.1683, 0.013], ["C", 0.8335, 0.5027, 0.0138], ["C", 0.0017, 0.8354, 0.0138], ["C", 0.9982, 0.3347, 0.0118], ["Si", 0.1668, 0.6668, 0.0542], ["Si", 0.3331, 1.0, 0.0529], ["Si", 0.1671, 0.1675, 0.0535], ["Si", 0.3336, 0.5, 0.0543], ["Si", 0.5006, 0.8339, 0.0528], ["Si", 0.5001, 0.333, 0.0536], ["Si", 0.6669, 0.6675, 0.0536], ["Si", 0.8321, 0.9999, 0.0527], ["Si", 0.6664, 0.1667, 0.0531], ["Si", 0.8331, 0.5002, 0.0539], ["Si", 0.0005, 0.8338, 0.0538], ["Si", 0.999, 0.333, 0.0531], ["C", 0.1667, 0.5, 0.067], ["C", 0.3333, 0.8333, 0.067], ["C", 0.1667, 1.0, 0.067], ["C", 0.3333, 0.3333, 0.067], ["C", 0.5, 0.6667, 0.067], ["C", 0.5, 0.1667, 0.067], ["C", 0.6667, 0.5, 0.067], ["C", 0.8333, 0.8333, 0.067], ["C", 0.6667, 1.0, 0.067], ["C", 0.8333, 0.3333, 0.067], ["C", 0.0, 0.6667, 0.067], ["C", 0.0, 0.1667, 0.067], ["Si", 0.1667, 0.5, 0.1075], ["Si", 0.3333, 0.8333, 0.1075], ["Si", 0.1667, 1.0, 0.1075], ["Si", 0.3333, 0.3333, 0.1075], ["Si", 0.5, 0.6667, 0.1075], ["Si", 0.5, 0.1667, 0.1075], ["Si", 0.6667, 0.5, 0.1075], ["Si", 0.8333, 0.8333, 0.1075], ["Si", 0.6667, 1.0, 0.1075], ["Si", 0.8333, 0.3333, 0.1075], ["Si", 0.0, 0.6667, 0.1075], ["Si", 0.0, 0.1667, 0.1075], ["C", 0.1667, 0.6667, 0.1209], ["C", 0.3333, 0.0, 0.1209], ["C", 0.1667, 0.1667, 0.1209], ["C", 0.3333, 0.5, 0.1209], ["C", 0.5, 0.8333, 0.1209], ["C", 0.5, 0.3333, 0.1209], ["C", 0.6667, 0.6667, 0.1209], ["C", 0.8333, 0.0, 0.1209], ["C", 0.6667, 0.1667, 0.1209], ["C", 0.8333, 0.5, 0.1209], ["C", 0.0, 0.8333, 0.1209], ["C", 0.0, 0.3333, 0.1209], ["Si", 0.1667, 0.6667, 0.1612], ["Si", 0.3333, 0.0, 0.1612], ["Si", 0.1667, 0.1667, 0.1612], ["Si", 0.3333, 0.5, 0.1612], ["Si", 0.5, 0.8333, 0.1612], ["Si", 0.5, 0.3333, 0.1612], ["Si", 0.6667, 0.6667, 0.1612], ["Si", 0.8333, 0.0, 0.1612], ["Si", 0.6667, 0.1667, 0.1612], ["Si", 0.8333, 0.5, 0.1612], ["Si", 0.0, 0.8333, 0.1612], ["Si", 0.0, 0.3333, 0.1612], ["C", 1.0, 0.5, 0.1745], ["C", 0.1667, 0.8333, 0.1745], ["C", 0.0, 0.0, 0.1745], ["C", 0.1667, 0.3333, 0.1745], ["C", 0.3333, 0.6667, 0.1745], ["C", 0.3333, 0.1667, 0.1745], ["C", 0.5, 0.5, 0.1745], ["C", 0.6667, 0.8333, 0.1745], ["C", 0.5, 1.0, 0.1745], ["C", 0.6667, 0.3333, 0.1745], ["C", 0.8333, 0.6667, 0.1745], ["C", 0.8333, 0.1667, 0.1745], ["Si", 1.0, 0.5, 0.2149], ["Si", 0.1667, 0.8333, 0.2149], ["Si", 0.0, 0.0, 0.2149], ["Si", 0.1667, 0.3333, 0.2149], ["Si", 0.3333, 0.6667, 0.2149], ["Si", 0.3333, 0.1667, 0.2149], ["Si", 0.5, 0.5, 0.2149], ["Si", 0.6667, 0.8333, 0.2149], ["Si", 0.5, 1.0, 0.2149], ["Si", 0.6667, 0.3333, 0.2149], ["Si", 0.8333, 0.6667, 0.2149], ["Si", 0.8333, 0.1667, 0.2149], ["C", 0.1667, 0.6667, 0.2284], ["C", 0.3333, 0.0, 0.2284], ["C", 0.1667, 0.1667, 0.2284], ["C", 0.3333, 0.5, 0.2284], ["C", 0.5, 0.8333, 0.2284], ["C", 0.5, 0.3333, 0.2284], ["C", 0.6667, 0.6667, 0.2284], ["C", 0.8333, 0.0, 0.2284], ["C", 0.6667, 0.1667, 0.2284], ["C", 0.8333, 0.5, 0.2284], ["C", 0.0, 0.8333, 0.2284], ["C", 0.0, 0.3333, 0.2284], ["H", 0.1667, 0.6667, 0.2512], ["H", 0.3333, 0.0, 0.2512], ["H", 0.1667, 0.1667, 0.2512], ["H", 0.3333, 0.5, 0.2512], ["H", 0.5, 0.8333, 0.2512], ["H", 0.5, 0.3333, 0.2512], ["H", 0.6667, 0.6667, 0.2512], ["H", 0.8333, 0.0, 0.2512], ["H", 0.6667, 0.1667, 0.2512], ["H", 0.8333, 0.5, 0.2512], ["H", 0.0, 0.8333, 0.2512], ["H", 0.0, 0.3333, 0.2512], ["Sc", 0.5072, 0.5046, 0.8327], ["O", 0.2539, 0.8147, 0.7668], ["O", 0.5916, 0.8203, 0.6773], ["Sc", 0.33, 0.6845, 0.7887], ["Sc", 0.7193, 0.4079, 0.8029], ["B", 0.2797, 0.2579, 0.8394], ["Sc", 0.7826, 0.5182, 0.9335], ["O", 0.52, 0.3765, 0.7971], ["O", 0.7617, 0.5767, 0.7251], ["O", 0.8126, 0.8333, 0.6673], ["Sc", 0.5385, 0.6062, 0.9311], ["O", 0.4612, 0.1659, 0.7697], ["O", 0.3349, 0.1787, 0.9646], ["O", 0.762, 0.7982, 0.7232], ["Sc", 0.4826, 0.1643, 0.6456], ["O", 0.1489, 0.7977, 0.9649], ["O", 0.8832, 0.5849, 0.8188], ["Sc", 0.8034, 0.7827, 0.8734], ["O", 0.9024, 0.9618, 0.9029], ["O", 0.0186, 0.6544, 0.924], ["B", 0.1619, 0.4839, 0.7385], ["Sc", 0.8509, 0.2694, 0.7591], ["O", 0.9799, 0.9839, 0.6197], ["B", 0.6623, 0.7418, 0.6712], ["O", 0.4727, 0.0493, 0.8525], ["O", 0.1711, 0.5799, 0.7175], ["B", 0.0636, 0.6671, 0.9519], ["B", 0.0473, 0.051, 0.8476], ["O", 0.4481, 0.9137, 0.8069], ["O", 0.6656, 0.8117, 0.9618], ["B", 0.4582, 0.9794, 0.8299], ["O", 0.2797, 0.5257, 0.678], ["O", 0.6529, 0.3076, 0.6738], ["B", 0.0279, 0.0915, 0.8957], ["O", 0.5053, 0.015, 0.6191], ["B", 0.2506, 0.6145, 0.693], ["O", 0.0071, 0.0023, 0.966], ["O", 0.2687, 0.8869, 0.8816], ["O", 0.6644, 0.8742, 0.6209], ["O", 0.4931, 0.6466, 0.7985], ["O", 0.8968, 0.6477, 0.8686], ["Sc", 0.9344, 0.7989, 0.7009], ["Sc", 0.8564, 0.861, 0.942], ["O", 0.3468, 0.6762, 0.6195], ["O", 0.7768, 0.3507, 0.7179], ["O", 0.9443, 0.9135, 0.8444], ["O", 0.9608, 0.3573, 0.836], ["B", 0.1419, 0.117, 0.6731], ["O", 0.6342, 0.6326, 0.7612], ["O", 0.19, 0.3683, 0.9652], ["O", 0.0633, 0.8164, 0.7355], ["O", 0.4226, 0.991, 0.6711], ["O", 0.839, 0.6759, 0.9659], ["B", 0.8271, 0.5625, 0.8453], ["B", 0.2675, 0.5061, 0.9522], ["O", 0.2714, 0.5308, 0.7583], ["B", 0.1552, 0.8125, 0.7513], ["O", 0.1025, 0.969, 0.6774], ["O", 0.4952, 0.4979, 0.9664], ["O", 0.999, 0.4619, 0.6187], ["B", 0.8974, 0.2721, 0.8127], ["Sc", 0.184, 0.3446, 0.7856], ["Sc", 0.7325, 0.5152, 0.6527], ["O", 0.2958, 0.2582, 0.7709], ["O", 0.7417, 0.6797, 0.9152], ["B", 0.7762, 0.4589, 0.7347], ["O", 0.1446, 0.3457, 0.6193], ["Sc", 0.6554, 0.1793, 0.9404], ["O", 0.4769, 0.4803, 0.6198], ["B", 0.5599, 0.6984, 0.7725], ["B", 0.3827, 0.8962, 0.6929], ["O", 0.1352, 0.5804, 0.8569], ["B", 0.3935, 0.0079, 0.882], ["Sc", 0.0125, 0.8264, 0.6417], ["O", 0.1775, 0.1167, 0.8324], ["O", 0.142, 0.1597, 0.9129], ["Sc", 0.3461, 0.4248, 0.6536], ["O", 0.3012, 0.7548, 0.682], ["O", 0.6571, 0.3425, 0.6205], ["O", 0.2838, 0.2261, 0.67], ["O", 0.9655, 0.2302, 0.7933], ["O", 0.5074, 0.0173, 0.9634], ["O", 0.3111, 0.6352, 0.9659], ["O", 0.3987, 0.2993, 0.8562], ["B", 0.0893, 0.4902, 0.8345], ["O", 0.6114, 0.6701, 0.8571], ["O", 0.7236, 0.134, 0.6913], ["Sc", 0.6479, 0.9375, 0.7182], ["O", 0.5058, 0.4121, 0.9144], ["O", 0.5992, 0.5952, 0.6686], ["O", 0.0283, 0.1425, 0.6699], ["O", 0.6822, 0.4463, 0.8474], ["O", 0.8058, 0.4453, 0.7622], ["O", 0.8137, 0.1719, 0.9625], ["Sc", 0.8521, 0.0237, 0.6482], ["Sc", 0.463, 0.8394, 0.6444], ["O", 0.2812, 0.3719, 0.8249], ["O", 0.7315, 0.3482, 0.9094], ["O", 0.8827, 0.2022, 0.6193], ["O", 0.0044, 0.5325, 0.9655], ["O", 0.4418, 0.9273, 0.7195], ["O", 0.8351, 0.661, 0.6194], ["O", 0.9206, 0.6602, 0.6717], ["O", 0.3153, 0.5043, 0.9257], ["O", 0.1617, 0.5278, 0.8083], ["O", 0.048, 0.3496, 0.7422], ["B", 0.4205, 0.2658, 0.779], ["O", 0.4723, 0.1103, 0.9008], ["Sc", 0.5611, 0.3194, 0.8848], ["Sc", 0.3053, 0.2905, 0.9354], ["B", 0.0106, 0.3404, 0.6216], ["O", 0.3424, 0.1646, 0.6187], ["O", 0.0385, 0.142, 0.8679], ["Sc", 0.0953, 0.694, 0.8833], ["Sc", 0.4853, 0.0036, 0.7621], ["B", 0.7157, 0.6705, 0.7374], ["O", 0.6892, 0.0789, 0.7494], ["B", 0.7156, 0.2575, 0.6934], ["O", 0.7625, 0.2446, 0.8031], ["O", 0.5339, 0.7956, 0.7581], ["O", 0.1659, 0.8314, 0.6189], ["O", 0.6789, 0.3495, 0.9648]]}, "structure_after_r2scan": {"lattice_angstrom": [[9.228, 5.328, 0.0], [-9.228, 5.328, 0.0], [0.0, 0.0, 46.862]], "sites_fractional": [["Si", 0.9994, 0.4996, 0.5833], ["Si", 0.1693, 0.8345, 0.5845], ["Si", 0.9981, 0.9978, 0.585], ["Si", 0.1676, 0.3359, 0.5821], ["Si", 0.3351, 0.6688, 0.585], ["Si", 0.3352, 0.1675, 0.5854], ["Si", 0.4932, 0.4952, 0.5866], ["Si", 0.6675, 0.8392, 0.587], ["Si", 0.4995, 0.0011, 0.5847], ["Si", 0.6626, 0.3342, 0.5855], ["Si", 0.8328, 0.6651, 0.5848], ["Si", 0.8356, 0.1678, 0.5831], ["C", 0.1664, 0.6661, 0.5716], ["C", 0.3343, 0.0015, 0.5712], ["C", 0.1663, 0.1666, 0.5723], ["C", 0.333, 0.5016, 0.571], ["C", 0.5016, 0.8358, 0.5715], ["C", 0.499, 0.3339, 0.5711], ["C", 0.6643, 0.6673, 0.574], ["C", 0.8336, 0.0009, 0.5716], ["C", 0.6681, 0.1687, 0.5724], ["C", 0.832, 0.4986, 0.5716], ["C", 0.9997, 0.8328, 0.5713], ["C", 1.0, 0.3339, 0.5695], ["Si", 0.1666, 0.6665, 0.5311], ["Si", 0.3336, 0.0003, 0.5311], ["Si", 0.1669, 0.1664, 0.5313], ["Si", 0.3337, 0.5004, 0.5309], ["Si", 0.5005, 0.8337, 0.5313], ["Si", 0.4998, 0.3335, 0.5313], ["Si", 0.6656, 0.6667, 0.5322], ["Si", 0.8329, 0.9996, 0.5311], ["Si", 0.6667, 0.1669, 0.5313], ["Si", 0.8328, 0.4996, 0.5311], ["Si", 0.9998, 0.8332, 0.5312], ["Si", 1.0, 0.3334, 0.5299], ["C", 0.1667, 0.5, 0.5177], ["C", 0.3333, 0.8333, 0.5177], ["C", 0.1667, 1.0, 0.5177], ["C", 0.3333, 0.3333, 0.5177], ["C", 0.5, 0.6667, 0.5177], ["C", 0.5, 0.1667, 0.5177], ["C", 0.6667, 0.5, 0.5177], ["C", 0.8333, 0.8333, 0.5177], ["C", 0.6667, 1.0, 0.5177], ["C", 0.8333, 0.3333, 0.5177], ["C", 0.0, 0.6667, 0.5177], ["C", 0.0, 0.1667, 0.5177], ["Si", 0.1667, 0.5, 0.4773], ["Si", 0.3333, 0.8333, 0.4773], ["Si", 0.1667, 1.0, 0.4773], ["Si", 0.3333, 0.3333, 0.4773], ["Si", 0.5, 0.6667, 0.4773], ["Si", 0.5, 0.1667, 0.4773], ["Si", 0.6667, 0.5, 0.4773], ["Si", 0.8333, 0.8333, 0.4773], ["Si", 0.6667, 1.0, 0.4773], ["Si", 0.8333, 0.3333, 0.4773], ["Si", 0.0, 0.6667, 0.4773], ["Si", 0.0, 0.1667, 0.4773], ["C", 0.1667, 0.6667, 0.4639], ["C", 0.3333, 0.0, 0.4639], ["C", 0.1667, 0.1667, 0.4639], ["C", 0.3333, 0.5, 0.4639], ["C", 0.5, 0.8333, 0.4639], ["C", 0.5, 0.3333, 0.4639], ["C", 0.6667, 0.6667, 0.4639], ["C", 0.8333, 0.0, 0.4639], ["C", 0.6667, 0.1667, 0.4639], ["C", 0.8333, 0.5, 0.4639], ["C", 0.0, 0.8333, 0.4639], ["C", 0.0, 0.3333, 0.4639], ["Si", 0.1667, 0.6667, 0.4236], ["Si", 0.3333, 0.0, 0.4236], ["Si", 0.1667, 0.1667, 0.4236], ["Si", 0.3333, 0.5, 0.4236], ["Si", 0.5, 0.8333, 0.4236], ["Si", 0.5, 0.3333, 0.4236], ["Si", 0.6667, 0.6667, 0.4236], ["Si", 0.8333, 0.0, 0.4236], ["Si", 0.6667, 0.1667, 0.4236], ["Si", 0.8333, 0.5, 0.4236], ["Si", 0.0, 0.8333, 0.4236], ["Si", 0.0, 0.3333, 0.4236], ["C", 1.0, 0.5, 0.4103], ["C", 0.1667, 0.8333, 0.4103], ["C", 0.0, 0.0, 0.4103], ["C", 0.1667, 0.3333, 0.4103], ["C", 0.3333, 0.6667, 0.4103], ["C", 0.3333, 0.1667, 0.4103], ["C", 0.5, 0.5, 0.4103], ["C", 0.6667, 0.8333, 0.4103], ["C", 0.5, 1.0, 0.4103], ["C", 0.6667, 0.3333, 0.4103], ["C", 0.8333, 0.6667, 0.4103], ["C", 0.8333, 0.1667, 0.4103], ["Si", 1.0, 0.5, 0.3699], ["Si", 0.1667, 0.8333, 0.3699], ["Si", 0.0, 0.0, 0.3699], ["Si", 0.1667, 0.3333, 0.3699], ["Si", 0.3333, 0.6667, 0.3699], ["Si", 0.3333, 0.1667, 0.3699], ["Si", 0.5, 0.5, 0.3699], ["Si", 0.6667, 0.8333, 0.3699], ["Si", 0.5, 1.0, 0.3699], ["Si", 0.6667, 0.3333, 0.3699], ["Si", 0.8333, 0.6667, 0.3699], ["Si", 0.8333, 0.1667, 0.3699], ["C", 0.1667, 0.6667, 0.3564], ["C", 0.3333, 0.0, 0.3564], ["C", 0.1667, 0.1667, 0.3564], ["C", 0.3333, 0.5, 0.3564], ["C", 0.5, 0.8333, 0.3564], ["C", 0.5, 0.3333, 0.3564], ["C", 0.6667, 0.6667, 0.3564], ["C", 0.8333, 0.0, 0.3564], ["C", 0.6667, 0.1667, 0.3564], ["C", 0.8333, 0.5, 0.3564], ["C", 0.0, 0.8333, 0.3564], ["C", 0.0, 0.3333, 0.3564], ["H", 0.1667, 0.6667, 0.3336], ["H", 0.3333, 0.0, 0.3336], ["H", 0.1667, 0.1667, 0.3336], ["H", 0.3333, 0.5, 0.3336], ["H", 0.5, 0.8333, 0.3336], ["H", 0.5, 0.3333, 0.3336], ["H", 0.6667, 0.6667, 0.3336], ["H", 0.8333, 0.0, 0.3336], ["H", 0.6667, 0.1667, 0.3336], ["H", 0.8333, 0.5, 0.3336], ["H", 0.0, 0.8333, 0.3336], ["H", 0.0, 0.3333, 0.3336], ["Si", 0.9997, 0.5036, 0.0016], ["Si", 0.166, 0.8297, 0.0006], ["Si", 0.9998, 0.999, 0.0], ["Si", 0.1683, 0.336, 0.0015], ["Si", 0.3304, 0.6609, 0.0008], ["Si", 0.3314, 0.1657, 0.9988], ["Si", 0.5015, 0.4983, 0.9999], ["Si", 0.6669, 0.831, 0.9979], ["Si", 0.4991, 0.0005, 0.9987], ["Si", 0.6675, 0.3331, 0.0007], ["Si", 0.8342, 0.6676, 0.0013], ["Si", 0.8301, 0.1647, 0.9984], ["C", 0.1677, 0.6656, 0.0145], ["C", 0.3315, 0.9985, 0.0124], ["C", 0.1658, 0.1676, 0.0131], ["C", 0.3355, 0.4992, 0.0144], ["C", 0.4988, 0.8313, 0.0114], ["C", 0.4997, 0.3314, 0.013], ["C", 0.6664, 0.6661, 0.0133], ["C", 0.8317, 0.9992, 0.0125], ["C", 0.6659, 0.1658, 0.0135], ["C", 0.8329, 0.5002, 0.0142], ["C", 0.0017, 0.8333, 0.0139], ["C", 0.9988, 0.3339, 0.0122], ["Si", 0.167, 0.6666, 0.0543], ["Si", 0.333, 0.9999, 0.0531], ["Si", 0.1665, 0.1668, 0.0535], ["Si", 0.3342, 0.4999, 0.0541], ["Si", 0.5002, 0.8331, 0.0528], ["Si", 0.4998, 0.3327, 0.0534], ["Si", 0.6664, 0.6667, 0.0535], ["Si", 0.8325, 0.9997, 0.053], ["Si", 0.6663, 0.1662, 0.0534], ["Si", 0.8329, 0.4999, 0.0541], ["Si", 0.0004, 0.8335, 0.0538], ["Si", 0.9992, 0.333, 0.0534], ["C", 0.1667, 0.5, 0.067], ["C", 0.3333, 0.8333, 0.067], ["C", 0.1667, 1.0, 0.067], ["C", 0.3333, 0.3333, 0.067], ["C", 0.5, 0.6667, 0.067], ["C", 0.5, 0.1667, 0.067], ["C", 0.6667, 0.5, 0.067], ["C", 0.8333, 0.8333, 0.067], ["C", 0.6667, 1.0, 0.067], ["C", 0.8333, 0.3333, 0.067], ["C", 0.0, 0.6667, 0.067], ["C", 0.0, 0.1667, 0.067], ["Si", 0.1667, 0.5, 0.1075], ["Si", 0.3333, 0.8333, 0.1075], ["Si", 0.1667, 1.0, 0.1075], ["Si", 0.3333, 0.3333, 0.1075], ["Si", 0.5, 0.6667, 0.1075], ["Si", 0.5, 0.1667, 0.1075], ["Si", 0.6667, 0.5, 0.1075], ["Si", 0.8333, 0.8333, 0.1075], ["Si", 0.6667, 1.0, 0.1075], ["Si", 0.8333, 0.3333, 0.1075], ["Si", 0.0, 0.6667, 0.1075], ["Si", 0.0, 0.1667, 0.1075], ["C", 0.1667, 0.6667, 0.1209], ["C", 0.3333, 0.0, 0.1209], ["C", 0.1667, 0.1667, 0.1209], ["C", 0.3333, 0.5, 0.1209], ["C", 0.5, 0.8333, 0.1209], ["C", 0.5, 0.3333, 0.1209], ["C", 0.6667, 0.6667, 0.1209], ["C", 0.8333, 0.0, 0.1209], ["C", 0.6667, 0.1667, 0.1209], ["C", 0.8333, 0.5, 0.1209], ["C", 0.0, 0.8333, 0.1209], ["C", 0.0, 0.3333, 0.1209], ["Si", 0.1667, 0.6667, 0.1612], ["Si", 0.3333, 0.0, 0.1612], ["Si", 0.1667, 0.1667, 0.1612], ["Si", 0.3333, 0.5, 0.1612], ["Si", 0.5, 0.8333, 0.1612], ["Si", 0.5, 0.3333, 0.1612], ["Si", 0.6667, 0.6667, 0.1612], ["Si", 0.8333, 0.0, 0.1612], ["Si", 0.6667, 0.1667, 0.1612], ["Si", 0.8333, 0.5, 0.1612], ["Si", 0.0, 0.8333, 0.1612], ["Si", 0.0, 0.3333, 0.1612], ["C", 1.0, 0.5, 0.1745], ["C", 0.1667, 0.8333, 0.1745], ["C", 0.0, 0.0, 0.1745], ["C", 0.1667, 0.3333, 0.1745], ["C", 0.3333, 0.6667, 0.1745], ["C", 0.3333, 0.1667, 0.1745], ["C", 0.5, 0.5, 0.1745], ["C", 0.6667, 0.8333, 0.1745], ["C", 0.5, 1.0, 0.1745], ["C", 0.6667, 0.3333, 0.1745], ["C", 0.8333, 0.6667, 0.1745], ["C", 0.8333, 0.1667, 0.1745], ["Si", 1.0, 0.5, 0.2149], ["Si", 0.1667, 0.8333, 0.2149], ["Si", 0.0, 0.0, 0.2149], ["Si", 0.1667, 0.3333, 0.2149], ["Si", 0.3333, 0.6667, 0.2149], ["Si", 0.3333, 0.1667, 0.2149], ["Si", 0.5, 0.5, 0.2149], ["Si", 0.6667, 0.8333, 0.2149], ["Si", 0.5, 1.0, 0.2149], ["Si", 0.6667, 0.3333, 0.2149], ["Si", 0.8333, 0.6667, 0.2149], ["Si", 0.8333, 0.1667, 0.2149], ["C", 0.1667, 0.6667, 0.2284], ["C", 0.3333, 0.0, 0.2284], ["C", 0.1667, 0.1667, 0.2284], ["C", 0.3333, 0.5, 0.2284], ["C", 0.5, 0.8333, 0.2284], ["C", 0.5, 0.3333, 0.2284], ["C", 0.6667, 0.6667, 0.2284], ["C", 0.8333, 0.0, 0.2284], ["C", 0.6667, 0.1667, 0.2284], ["C", 0.8333, 0.5, 0.2284], ["C", 0.0, 0.8333, 0.2284], ["C", 0.0, 0.3333, 0.2284], ["H", 0.1667, 0.6667, 0.2512], ["H", 0.3333, 0.0, 0.2512], ["H", 0.1667, 0.1667, 0.2512], ["H", 0.3333, 0.5, 0.2512], ["H", 0.5, 0.8333, 0.2512], ["H", 0.5, 0.3333, 0.2512], ["H", 0.6667, 0.6667, 0.2512], ["H", 0.8333, 0.0, 0.2512], ["H", 0.6667, 0.1667, 0.2512], ["H", 0.8333, 0.5, 0.2512], ["H", 0.0, 0.8333, 0.2512], ["H", 0.0, 0.3333, 0.2512], ["Sc", 0.5126, 0.4357, 0.8331], ["O", 0.2755, 0.773, 0.7668], ["O", 0.6074, 0.7878, 0.6797], ["Sc", 0.3417, 0.6336, 0.7874], ["Sc", 0.7436, 0.3535, 0.8025], ["B", 0.2874, 0.1808, 0.8392], ["Sc", 0.8113, 0.5079, 0.937], ["O", 0.5429, 0.3208, 0.798], ["O", 0.774, 0.5123, 0.7237], ["O", 0.8463, 0.8471, 0.6702], ["Sc", 0.5235, 0.5457, 0.925], ["O", 0.4927, 0.1277, 0.7672], ["O", 0.3228, 0.1689, 0.9645], ["O", 0.7739, 0.7344, 0.7254], ["Sc", 0.4826, 0.1492, 0.6477], ["O", 0.1563, 0.7988, 0.9654], ["O", 0.9023, 0.5296, 0.8196], ["Sc", 0.8, 0.7264, 0.8736], ["O", 0.8874, 0.9138, 0.8996], ["O", 0.0409, 0.6527, 0.9238], ["B", 0.1662, 0.4339, 0.7346], ["Sc", 0.8696, 0.2112, 0.7545], ["O", 0.9839, 0.9824, 0.6198], ["B", 0.6986, 0.7352, 0.6714], ["O", 0.5095, 0.9694, 0.8535], ["O", 0.2034, 0.547, 0.7157], ["B", 0.0791, 0.6694, 0.9524], ["B", 0.0499, 0.9853, 0.8459], ["O", 0.483, 0.8633, 0.8045], ["O", 0.6761, 0.8216, 0.9629], ["B", 0.4952, 0.916, 0.8292], ["O", 0.2953, 0.4855, 0.6746], ["O", 0.68, 0.2858, 0.6716], ["B", 0.0088, 0.0482, 0.8936], ["O", 0.5016, 0.0061, 0.62], ["B", 0.2742, 0.5781, 0.6898], ["O", 0.9976, 0.9883, 0.9657], ["O", 0.2911, 0.8468, 0.8811], ["O", 0.6738, 0.8703, 0.6219], ["O", 0.4795, 0.5506, 0.7959], ["O", 0.9074, 0.6036, 0.8686], ["Sc", 0.9622, 0.7783, 0.7008], ["Sc", 0.8461, 0.8407, 0.9426], ["O", 0.347, 0.6781, 0.6192], ["O", 0.7859, 0.2885, 0.7161], ["O", 0.9363, 0.8531, 0.8427], ["O", 0.9821, 0.3083, 0.8337], ["B", 0.1861, 0.0976, 0.6742], ["O", 0.6352, 0.5494, 0.7594], ["O", 0.1875, 0.362, 0.9656], ["O", 0.081, 0.765, 0.7352], ["O", 0.4488, 0.9691, 0.6741], ["O", 0.8408, 0.6702, 0.9662], ["B", 0.841, 0.5137, 0.8457], ["B", 0.2687, 0.4996, 0.9522], ["O", 0.252, 0.4697, 0.7589], ["B", 0.1762, 0.765, 0.7505], ["O", 0.1259, 0.9503, 0.6799], ["O", 0.4975, 0.4955, 0.965], ["O", 0.9932, 0.4588, 0.6188], ["B", 0.9257, 0.2293, 0.8094], ["Sc", 0.222, 0.3065, 0.7877], ["Sc", 0.7599, 0.4991, 0.6515], ["O", 0.3251, 0.2173, 0.7703], ["O", 0.7374, 0.6359, 0.9153], ["B", 0.7901, 0.3975, 0.7331], ["O", 0.1405, 0.3429, 0.6186], ["Sc", 0.6606, 0.1645, 0.9421], ["O", 0.461, 0.4706, 0.6205], ["B", 0.5546, 0.6055, 0.7709], ["B", 0.4054, 0.86, 0.693], ["O", 0.1321, 0.519, 0.861], ["B", 0.4228, 0.9603, 0.8809], ["Sc", 0.0156, 0.8248, 0.641], ["O", 0.1828, 0.0414, 0.8316], ["O", 0.0893, 0.1402, 0.914], ["Sc", 0.3063, 0.3471, 0.6483], ["O", 0.3266, 0.7224, 0.6803], ["O", 0.6516, 0.3343, 0.6204], ["O", 0.3339, 0.1925, 0.6733], ["O", 0.0017, 0.2011, 0.7891], ["O", 0.5055, 0.0134, 0.9643], ["O", 0.306, 0.6272, 0.9657], ["O", 0.4109, 0.2193, 0.8541], ["B", 0.1081, 0.4428, 0.837], ["O", 0.6037, 0.6006, 0.8584], ["O", 0.7924, 0.1363, 0.6787], ["Sc", 0.6411, 0.8357, 0.7223], ["O", 0.4574, 0.3479, 0.9112], ["O", 0.6585, 0.5953, 0.6685], ["O", 0.0971, 0.1516, 0.666], ["O", 0.6957, 0.3987, 0.8475], ["O", 0.8232, 0.3851, 0.7606], ["O", 0.8195, 0.1681, 0.9637], ["Sc", 0.8818, 0.0438, 0.6521], ["Sc", 0.4846, 0.8289, 0.6434], ["O", 0.2869, 0.3007, 0.8275], ["O", 0.7339, 0.3358, 0.9116], ["O", 0.8826, 0.1982, 0.6194], ["O", 0.0035, 0.5332, 0.9659], ["O", 0.4585, 0.8731, 0.7203], ["O", 0.8437, 0.6569, 0.6196], ["O", 0.9477, 0.6528, 0.6706], ["O", 0.3085, 0.4907, 0.9252], ["O", 0.2025, 0.4961, 0.8138], ["O", 0.0498, 0.3013, 0.7324], ["B", 0.449, 0.2221, 0.7779], ["O", 0.5023, 0.0711, 0.8982], ["Sc", 0.5648, 0.2809, 0.8867], ["Sc", 0.2634, 0.2567, 0.9354], ["B", 0.0063, 0.338, 0.6204], ["O", 0.3397, 0.17, 0.6201], ["O", 0.0548, 0.0851, 0.8657], ["Sc", 0.1099, 0.6579, 0.8835], ["Sc", 0.5075, 0.9619, 0.7604], ["B", 0.7262, 0.5994, 0.7365], ["O", 0.7084, 0.0107, 0.747], ["B", 0.752, 0.2327, 0.6872], ["O", 0.7864, 0.1891, 0.8007], ["O", 0.535, 0.71, 0.7576], ["O", 0.1708, 0.8353, 0.6189], ["O", 0.6831, 0.3417, 0.9655]]}, "definitions": "The barrier for holes is the channel's valence edge less the insulator's, and that for electrons is the insulator's conduction edge less the channel's. By our own rule, the glass's valence edge passes over one filled level for every 20 anions, which in oxides usually puts it 0.2 to 0.7 eV under the highest, and with nitrogen can put it further. Its conduction edge passes over up to as many empty levels that are spread over fewer than ten atoms.", "run_times": ["r²SCAN and HSE06 on the channel's crystal (8 atoms): 8 s on 16 vCPUs (Intel Xeon).", "melt, quench and vibrations of the glass with PET-MAD, 6 runs (120 atoms): 2,685 to 4,186 s each on 4 vCPUs (AMD EPYC).", "r²SCAN relaxation of the glass in the DFT code, 6 runs (120 atoms): 204 to 570 s each on 16 vCPUs (AMD EPYC, Intel Xeon).", "levels of the glass in the DFT code, once with HSE06 and twice with dielectric-dependent PBE0, 6 runs (120 atoms): 371 to 1,030 s each on 16 vCPUs (AMD EPYC, Intel Xeon).", "melt and quench of the insulator on the channel with PET-MAD, 10 runs (290 atoms): 714 to 3,155 s each on 16 vCPUs (AMD EPYC, Intel Xeon).", "r²SCAN relaxation of the stack in the DFT code, 10 runs (386 atoms): 198 to 707 s each on 16 vCPUs (AMD EPYC, Intel Xeon)."]}